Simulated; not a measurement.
{"formula": "Er6MnTe2", "space_group": "P-62m", "property": "magnetic moments under pressure", "method": {"name": "r²SCAN+rVV10, from cells of slightly less and more volume with the shape and atoms relaxed, at 0 K", "program": "our DFT code", "known_error": "In our tests of r²SCAN on three strongly magnetic metals, the net moment's fall with pressure was within 12% of the measured one in two of them, but three times too small in YFe₂, and in 29 crystals whose d ln m/d ln V was 1 or more, another meta-GGA found no magnetic order in half, and typically differed by a factor of two in the rest; none of those tests used our PAW files with 4f in the core."}, "notes": ["The values leave out spin–orbit coupling.", "The remaining notes are on the crystal's structure and ground state.", "Er is calculated as trivalent, with its 4f electrons held in the core, so their moment and levels are left out. Its PAW file is pslibrary's, regenerated with an added f projector that was set by agreement with VASP.", "The ground state's values with spin–orbit coupling are our DFT code's without it, plus the changes that VASP finds in r²SCAN, since our DFT code can't add it with our PAW files that hold 4f electrons in the core.", "r²SCAN+rVV10 can give a metal moments that are too large, or that the real one lacks, and can choose the wrong order."], "structure": {"cell": {"a": 8.129, "c": 4.083}, "sites": [["Er", "3f", 0.395, 0, 0], ["Er", "3g", 0.7603, 0, 0.5], ["Mn", "1a", 0, 0, 0], ["Te", "2d", "1/3", "2/3", 0.5]], "relaxed_in": "r²SCAN+rVV10", "starting_structure": "a calculated one from the Materials Project"}, "values": {"log_moment_slope_with_log_volume": 0.58, "hydrostatic_bulk_modulus_GPa": 61.4}, "ground_state": {"method": "r²SCAN+rVV10", "program": "our DFT code", "energy_above_hull_meV_per_atom": 0, "magnetic_order_without_4f_moments": "ferromagnetic"}, "notes_on_the_results": {"notes": ["With 2% less and more volume (steps of 0.02 in ln V), and the shape and atoms relaxed, in the same magnetic order, the pressure changes by +1.28 and −1.18 GPa, which is a bulk modulus of 61.4 GPa. Each 1% of volume changes a by 0.28% and c by 0.45%.", "The integral of the spin density's size, which is 0.70 μB per atom, changes by −1.18% when squeezed and by +1.14% when stretched, so d ln m/d ln V is 0.58. The net moment changes by −0.035 and +0.031 μB per formula unit."]}, "run_times": {"this_property": ["Our DFT code, r²SCAN+rVV10 relaxation in a fixed cell, 5 runs (9 atoms, 432 k-points, spin-polarised): from 42 s (1 step) to 71 s (3 steps) on 16 vCPUs (AMD EPYC), summing to 4.8 min."]}}